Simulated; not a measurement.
{"series": "Interstitials at the 90° Shockley partial (Ga core; double period) in GaAs", "what_changes": "the defect", "about": "These values are gathered from the members' own records, and the series may have further members that aren't given here. A pair of members is compared in the methods that have both. The methods disagree on it if two put it in opposite orders, each by more than any stated margin, and it's otherwise too close to tell if one is within that margin. Signs are counted likewise. A percentage is null where the mean size is within the margin. Agreement between methods doesn't show that they're right.", "quantities": [{"quantity": "the binding energy at the best place found, with the Fermi level at mid-gap unless a note says otherwise, in eV (positive for attraction)", "methods_and_checks": ["Plane-wave PAW DFT, on periodic arrays of dislocations 1 to 4 nm apart. r²SCAN relaxed the structures, and the other methods are single points. This kind of calculation missed its small check against measurements. In Si, r²SCAN binds neutral O 44% and neutral B 90% more strongly than measured, and neutral Au 53% more weakly, though measurements average over sites. A weaker check of sites, mostly against images of nitride alloys, passed with 9 of 10: in eight cases in GaN, AlN and diamond (four from one experiment) r²SCAN puts the solute on the observed side of the core, as its size alone would, and in GaN it picks the dislocation that gathers more Al, but not the one that gathers more Mg. Binding energies in other hosts, and the charge levels, are unchecked."], "members": [{"member": "H", "note": "Its charge is +1 at the core and +1 in the perfect crystal. Its record lists doubts.", "r²SCAN": 1.54, "HSE06": 1.56, "dielectric-dependent r²SCAN hybrid": 1.59}, {"member": "Li", "note": "Its charge is +1 at the core and +1 in the perfect crystal. Its record lists doubts."}, {"member": "Be", "note": "Its charge is +2 at the core and +2 in the perfect crystal. Its record lists doubts."}, {"member": "O", "note": "Its charge is +2 at the core and 0 in the perfect crystal. Its record lists doubts.", "HSE06": 1.55, "dielectric-dependent r²SCAN hybrid": 1.55}, {"member": "F", "note": "Its charge is +1 at the core and −1 in the perfect crystal. Its record lists doubts.", "r²SCAN": 1.6, "HSE06": 1.73, "dielectric-dependent r²SCAN hybrid": 1.68}, {"member": "Ni", "note": "Its charge is +1 at the core and 0 in the perfect crystal. Its record lists doubts.", "r²SCAN": 0.91, "HSE06": 1.11, "dielectric-dependent r²SCAN hybrid": 1.0}, {"member": "Cu", "note": "Its charge is +1 at the core and +1 in the perfect crystal. Its record lists doubts.", "r²SCAN": 0.98, "HSE06": 0.88, "dielectric-dependent r²SCAN hybrid": 0.97}, {"member": "Zn", "note": "Its charge is +2 at the core and +2 in the perfect crystal. Its record lists doubts."}]}]}